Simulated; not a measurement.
{"formula": "TaPd4Cu5", "space_group": "P-1", "property": "electric field gradients and quadrupole couplings", "method": {"name": "r²SCAN", "program": "our DFT code", "known_error": "In our tests on 74 crystals, 83 quadrupole couplings of various elements lay typically 10% from the measured ones, and within 25% four times in five, though small ones can be far off."}, "notes": ["The gradients are for atoms at rest. Vzz is the tensor's principal value of largest size. A coupling is the size of eQVzz/h, for the isotope's tabulated quadrupole moment Q (Stone, IAEA, INDC(NDS)-0833, 2021). A site's number counts its element's sites in the structure's order.", "Spin–orbit coupling is left out, which can move the gradients at and beside Ta. In our tests it moved some heavy elements' by next to nothing, and Bi's in Bi₂Se₃ by over half."], "caution": "Some of these results are doubtful; see the notes after them.", "structure": {"cell": {"a": 4.564, "b": 5.322, "c": 6.057, "alpha": 76.81, "beta": 74.37, "gamma": 75.58}, "sites": [["Ta", "1a", 0, 0, 0], ["Pd", "2i", 0.1877, 0.2987, 0.6095], ["Pd", "2i", 0.3842, 0.1038, 0.2056], ["Cu", "1c", 0, 0.5, 0], ["Cu", "2i", 0.2113, 0.7875, 0.5992], ["Cu", "2i", 0.412, 0.5949, 0.1915]], "relaxed_in": "r²SCAN", "starting_structure": "a calculated one from the Alexandria database"}, "values": {"sites": {"Ta": {"Vzz_1e21_V_per_m2": 10.9, "asymmetry": 0.59, "isotope": "181Ta", "quadrupole_coupling_size_MHz": 833, "highest_NQR_line_MHz": 172}, "Pd1": {"Vzz_1e21_V_per_m2": 8.91, "asymmetry": 0.21, "isotope": "105Pd", "quadrupole_coupling_size_MHz": 142, "highest_NQR_line_MHz": 42.3}, "Pd2": {"Vzz_1e21_V_per_m2": 7.38, "asymmetry": 0.22, "isotope": "105Pd", "quadrupole_coupling_size_MHz": 118, "highest_NQR_line_MHz": 35.0}, "Cu1": {"Vzz_1e21_V_per_m2": 4.76, "asymmetry": 0.15, "Vzz_axis": "towards a neighbouring Ta", "isotope": "63Cu", "quadrupole_coupling_size_MHz": 25.3, "highest_NQR_line_MHz": 12.7}, "Cu2": {"Vzz_1e21_V_per_m2": 3.15, "asymmetry": 0.41, "Vzz_axis": "along its bonds to Cu and Ta", "isotope": "63Cu", "quadrupole_coupling_size_MHz": 16.8, "highest_NQR_line_MHz": 8.61}, "Cu3": {"Vzz_1e21_V_per_m2": 2.68, "asymmetry": 0.52, "Vzz_axis": "along its bonds to Cu and Ta", "isotope": "63Cu", "quadrupole_coupling_size_MHz": 14.2, "highest_NQR_line_MHz": 7.43}}}, "ground_state": {"method": "r²SCAN", "program": "our DFT code", "energy_above_hull_meV_per_atom": 64, "magnetic_order": "none"}, "notes_on_the_results": {"notes": ["By Löwdin's projections, Cu1's d orbitals hold 9.72 electrons, and dxy + dx²−y² − (dxz + dyz)/2 − dz² is +0.09, with z along the axis of Vzz; Cu2's d orbitals hold 9.76 electrons, and dxy + dx²−y² − (dxz + dyz)/2 − dz² is +0.06, with z along the axis of Vzz; Cu3's d orbitals hold 9.77 electrons, and dxy + dx²−y² − (dxz + dyz)/2 − dz² is +0.05, with z along the axis of Vzz. These counts move charge from anions to cations, so they compare only between sites with like neighbours, and to about 0.03 electron. A positive imbalance makes Vzz more positive, but uneven p orbitals, which aren't counted, often outweigh it.", "The gradient at Pd1 and Pd2 is what is left of large parts that cancel. In our repeats of gradients over 0.3 × 10²¹ V/m² that passed our other checks, our DFT code's and VASP's sizes differed by over a quarter at 3 of 36 sites of Pd and 12 of 55 of Pt.", "At Ta, Pd1 and Pd2, a coarser mesh of k-points may change the gradient by up to a quarter, or by 0.04 × 10²¹ V/m² where it is small."]}, "run_times": {"this_property": ["Our DFT code, r²SCAN single point with electric field gradients, 2 runs (10 atoms): 2.3 min (1,386 k-points) and 3.4 min (3,024 k-points) on 16 vCPUs (Intel Xeon).", "Our DFT code, r²SCAN single point (10 atoms, 672 k-points): 54 s on 16 vCPUs (Intel Xeon).", "Together these used 1.8 vCPU-hours."]}}